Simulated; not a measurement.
{"material": "amorphous SiO₂/largely crystalline HfO₂ with an oxide layer of 50% Li and 50% Sc", "family": "dipole layers between amorphous silica and largely crystalline hafnia", "design": {"dopant": "Sc", "codopant": "Li", "share": 50}, "added_cations_1e14_per_cm2": {"Li": 3.63, "Sc": 3.63}, "method": "Learned potentials made this structure. NEP89 quenched the two films, and PET-MAD relaxed them, and then, with every mass set to 25 u, melted the middle of the stack at 5000 K, held it at 3200 K for 4.5 ps, cooled it to 1400 K in 9 ps and then to 100 K, and relaxed it. r²SCAN at 500 eV (PAW, Γ point, dipole correction) then relaxed it for up to 12 steps, towards 0.12 eV/Å. Atoms tagged 0 stayed where the potentials put them, and those tagged 2 moved as one body. The undoped stacks' and crystalline oxides' values were calculated beforehand in the DFT code, with the same PAW files. A threshold shift is the vacuum step of a blank, which is the same stack with a layer of HfO₂, less this stack's.", "check_against_measurements": "This method missed its check: for six elements, differences between mean shifts were 0.32 V off, where 0.25 was allowed and predicting no change gives 0.44. That supports a large change's direction, and not its size. The other quantities are unchecked. No measured shift was compared for Li. Measured with Sc alone, in other stacks: −0.05 V for a whole film of its oxide, with fixed charge taken out (Adachi et al., ECS Transactions 11(4), 157, 2007).", "limits": "There is no silicon channel, gate metal or fixed charge, and the layer was put at the interface by hand. The potentials have no explicit long-range electrostatics. PET-MAD's energies favour large dipoles more than r²SCAN's do, so it probably exaggerates differences between layers. The slab's free faces can set its gap. The melt's height is fixed by an assumed volume for each oxide, which the added thickness mostly repeats.", "note": "This is one small glass. Its step scatters from glass to glass by 0.6 to 1.2 V, depending on the layer, so only the mean of many is a prediction. A state's shares are as the DFT code divides it among the atoms, and another division would give other shares.", "zero_of_the_shifts": "The blank only adds HfO₂ to HfO₂, which should shift nothing, yet its vacuum step lies 0.26 ± 0.05 V from that of the stack with no layer, for an unknown cause. So the zero of these shifts is unsure by about that much, and those from the blank were mostly more negative than the measured ones.", "threshold_shift_of_all_cells_V": {"mean": -0.654, "standard_error": 0.082, "cells": 128, "mean_from_the_stack_with_no_layer": -0.389}, "r2SCAN": {"vacuum_step_hafnia_less_silica_eV": -0.426, "slab_gap_eV": 4.384, "highest_filled_state_shares": {"O": 0.95, "Si": 0.0, "Hf": 0.04, "Sc": 0.0, "Li": 0.0}, "lowest_empty_state_shares": {"O": 0.38, "Si": 0.0, "Hf": 0.6, "Sc": 0.01, "Li": 0.0}, "threshold_shift_V": -1.035, "largest_force_left_eV_per_angstrom": 0.088, "dopants": {"Li": {"effective_coordination_number": 3.27, "oxygen_bond_angstrom": 1.976, "share_of_its_oxygens_on_Si": 0.93, "share_of_its_oxygens_on_Hf": 0.14}, "Sc": {"effective_coordination_number": 4.91, "oxygen_bond_angstrom": 2.068, "share_of_its_oxygens_on_Si": 0.52, "share_of_its_oxygens_on_Hf": 0.62}}, "Si_O_Si_bridges": 40, "oxygens_on_one_Si": 17, "O_O_bonds": 0}, "structure_from_the_learned_potentials": {"cell_angstrom": [10.5, 10.5, 28.0], "elements": "O Si O O O O O O O O O O O Si Si Si O O Si Si O O O O Si Si O Si Si O Si O Si O O O O Si O Si Si O O O Si O O O O O Si O O O O O O O Si O Si O Si O O Si Si Si Si O O O Hf O O Hf Hf O O O O O O O O O O O O Hf O O O Hf O Hf O O O O O O Hf O Hf O O Hf Hf Hf O O Hf O O O Hf Hf O O O O Hf O Hf Hf O Hf O Hf O Hf O O Hf Hf O O O Hf O O O Hf O Sc O Li O O Li O Sc Li O O O Sc Li Sc", "tags": "0110011100010000110011011111000110010011100000101001011000011110001100111112112222211121222111121121222111221121222211221121212211222112221112121111111111111111", "positions_angstrom": [[9.02, 7.674, 6.086], [8.924, 9.004, 12.095], [3.552, 5.396, 10.238], [6.569, 7.898, 8.696], [5.704, 0.952, 7.738], [2.882, 9.627, 14.152], [7.789, 9.906, 12.763], [2.778, 1.721, 9.653], [7.184, 9.766, 6.148], [5.627, 4.313, 5.52], [6.888, 3.154, 7.405], [1.62, 3.784, 11.421], [9.786, 10.264, 6.046], [10.114, 6.482, 6.424], [3.222, 9.884, 6.366], [6.782, 3.162, 5.777], [10.411, 5.238, 12.71], [4.356, 10.29, 12.218], [4.653, 4.762, 6.786], [9.652, 3.538, 6.061], [5.888, 6.323, 10.487], [0.215, 6.891, 14.938], [3.261, 10.345, 7.918], [5.655, 2.568, 9.8], [4.732, 5.633, 11.371], [2.561, 6.689, 9.964], [1.812, 9.805, 10.085], [9.762, 6.404, 13.746], [9.175, 4.836, 8.683], [6.327, 1.685, 5.286], [5.993, 0.391, 6.214], [6.677, 10.159, 9.902], [2.953, 9.519, 15.781], [0.166, 2.249, 5.919], [3.303, 5.57, 6.362], [1.422, 1.252, 17.648], [5.41, 5.811, 7.752], [2.508, 6.942, 6.778], [3.273, 7.846, 10.806], [5.265, 2.652, 11.373], [7.585, 8.997, 9.374], [2.224, 7.022, 8.371], [3.272, 8.268, 6.286], [9.987, 6.098, 8.016], [8.67, 9.215, 6.577], [1.891, 0.118, 5.745], [8.608, 8.502, 10.559], [4.352, 3.371, 7.622], [6.184, 1.745, 12.31], [10.084, 5.055, 5.614], [0.534, 0.724, 6.449], [9.833, 4.494, 10.13], [1.067, 7.062, 6.067], [3.723, 2.366, 11.812], [5.455, 4.194, 11.861], [8.748, 9.251, 8.198], [8.274, 3.358, 5.205], [9.363, 3.619, 7.644], [5.638, 2.512, 8.211], [1.752, 1.116, 12.449], [0.124, 1.041, 11.986], [4.42, 6.141, 12.839], [0.488, 4.929, 11.202], [4.597, 10.316, 5.646], [0.81, 0.624, 8.078], [6.348, 6.304, 8.952], [2.117, 2.232, 11.119], [2.262, 3.776, 15.293], [2.168, 0.381, 8.968], [7.698, 5.417, 8.947], [10.281, 9.936, 11.887], [1.125, 6.308, 10.634], [7.439, 5.096, 15.854], [9.388, 7.689, 12.844], [0.749, 3.23, 15.134], [1.881, 0.647, 22.362], [0.028, 7.318, 16.929], [5.269, 2.872, 17.262], [3.63, 7.046, 22.794], [3.63, 9.853, 22.735], [7.128, 9.855, 22.742], [7.132, 1.796, 22.793], [3.63, 4.604, 22.74], [3.577, 8.577, 19.128], [4.051, 5.736, 18.211], [3.543, 0.56, 15.993], [8.87, 4.65, 20.786], [8.685, 1.43, 15.439], [8.879, 7.371, 20.979], [8.879, 0.649, 22.365], [5.379, 9.898, 20.781], [5.959, 0.912, 14.812], [3.503, 3.393, 19.177], [5.259, 9.637, 18.715], [7.041, 8.692, 19.172], [1.88, 5.898, 22.367], [0.089, 6.047, 18.839], [5.508, 5.815, 15.525], [8.869, 9.899, 20.781], [3.798, 0.562, 18.817], [7.128, 4.606, 22.748], [5.379, 4.65, 20.786], [5.381, 0.648, 22.366], [9.537, 1.841, 12.837], [5.478, 4.327, 18.688], [9.098, 8.691, 16.911], [3.63, 1.794, 22.792], [0.131, 3.234, 21.267], [6.946, 1.833, 16.435], [1.814, 4.967, 18.602], [1.878, 4.646, 20.784], [3.458, 2.85, 14.571], [3.632, 8.484, 21.264], [1.881, 2.119, 20.975], [5.38, 7.371, 20.981], [1.878, 9.894, 20.779], [10.206, 2.192, 16.94], [8.854, 4.792, 18.579], [0.128, 9.853, 22.732], [0.131, 7.046, 22.792], [1.897, 6.397, 17.144], [9.133, 1.037, 18.062], [0.131, 8.483, 21.263], [4.133, 8.482, 16.304], [7.13, 3.239, 21.27], [8.751, 9.676, 18.524], [7.132, 7.047, 22.795], [3.631, 3.235, 21.266], [7.234, 3.448, 19.261], [3.372, 1.989, 17.574], [0.132, 1.794, 22.792], [8.879, 5.9, 22.37], [5.382, 2.121, 20.981], [8.415, 5.672, 14.237], [3.794, 6.511, 16.426], [5.381, 5.899, 22.37], [8.88, 2.123, 20.978], [0.129, 4.604, 22.738], [6.891, 5.506, 17.868], [4.178, 0.929, 13.892], [9.144, 5.863, 16.841], [1.88, 7.368, 20.977], [0.1, 3.528, 18.615], [7.13, 8.488, 21.267], [6.504, 0.268, 17.608], [4.851, 4.577, 14.068], [1.657, 9.138, 16.669], [5.053, 10.136, 9.079], [0.122, 8.908, 19.069], [0.478, 1.739, 10.582], [10.102, 3.464, 13.689], [2.373, 3.734, 16.946], [7.739, 1.24, 13.612], [10.444, 9.431, 9.704], [8.43, 3.465, 16.938], [2.96, 5.222, 14.948], [6.627, 3.495, 14.901], [1.917, 9.865, 18.672], [6.188, 10.319, 11.677], [2.722, 9.357, 11.945]]}, "structure_after_r2SCAN": {"cell_angstrom": [10.5, 10.5, 28.0], "elements": "O Si O O O O O O O O O O O Si Si Si O O Si Si O O O O Si Si O Si Si O Si O Si O O O O Si O Si Si O O O Si O O O O O Si O O O O O O O Si O Si O Si O O Si Si Si Si O O O Hf O O Hf Hf O O O O O O O O O O O O Hf O O O Hf O Hf O O O O O O Hf O Hf O O Hf Hf Hf O O Hf O O O Hf Hf O O O O Hf O Hf Hf O Hf O Hf O Hf O O Hf Hf O O O Hf O O O Hf O Sc O Li O O Li O Sc Li O O O Sc Li Sc", "tags": "0110011100010000110011011111000110010011100000101001011000011110001100111112112222211121222111121121222111221121222211221121212211222112221112121111111111111111", "positions_angstrom": [[9.02, 7.674, 6.086], [8.849, 8.871, 12.074], [3.523, 5.276, 10.101], [6.569, 7.898, 8.696], [5.704, 0.952, 7.738], [2.721, 9.202, 13.913], [7.632, 9.691, 12.688], [2.719, 1.706, 9.709], [7.184, 9.766, 6.148], [5.627, 4.313, 5.52], [6.888, 3.154, 7.405], [1.585, 3.727, 11.439], [9.786, 10.264, 6.046], [10.114, 6.482, 6.424], [3.222, 9.884, 6.366], [6.782, 3.162, 5.777], [10.246, 5.113, 12.657], [4.216, 10.224, 12.087], [4.653, 4.762, 6.786], [9.652, 3.538, 6.061], [5.836, 6.271, 10.474], [-0.186, 6.661, 14.925], [3.261, 10.345, 7.918], [5.571, 2.541, 9.786], [4.646, 5.545, 11.293], [2.557, 6.591, 9.917], [1.771, 9.762, 10.038], [9.458, 6.195, 13.673], [9.175, 4.836, 8.683], [6.327, 1.685, 5.286], [5.993, 0.391, 6.214], [6.67, 10.154, 9.871], [2.697, 9.285, 15.518], [0.166, 2.249, 5.919], [3.303, 5.57, 6.362], [0.844, 0.859, 17.321], [5.41, 5.811, 7.752], [2.508, 6.942, 6.778], [3.356, 7.748, 10.665], [5.197, 2.601, 11.361], [7.584, 8.994, 9.36], [2.224, 7.022, 8.371], [3.272, 8.268, 6.286], [9.987, 6.098, 8.016], [8.67, 9.215, 6.577], [1.891, 0.118, 5.745], [8.629, 8.47, 10.497], [4.352, 3.371, 7.622], [6.147, 1.632, 12.165], [10.084, 5.055, 5.614], [0.534, 0.724, 6.449], [9.844, 4.452, 10.099], [1.067, 7.062, 6.067], [3.659, 2.287, 11.881], [5.364, 4.138, 11.818], [8.748, 9.251, 8.198], [8.274, 3.358, 5.205], [9.363, 3.619, 7.644], [5.638, 2.512, 8.211], [1.659, 1.056, 12.524], [0.016, 0.924, 12.057], [4.114, 6.027, 12.707], [0.458, 4.873, 11.21], [4.597, 10.316, 5.646], [0.81, 0.624, 8.078], [6.348, 6.304, 8.952], [2.015, 2.156, 11.175], [1.736, 3.641, 15.102], [2.168, 0.381, 8.968], [7.698, 5.417, 8.947], [10.231, 9.796, 11.983], [1.147, 6.248, 10.671], [6.877, 5.076, 15.65], [9.169, 7.487, 12.759], [0.227, 3.115, 14.863], [1.271, 0.162, 22.0], [-0.554, 7.149, 16.871], [4.686, 2.464, 16.962], [3.02, 6.56, 22.432], [3.02, 9.367, 22.372], [6.519, 9.369, 22.38], [6.522, 1.311, 22.43], [3.021, 4.118, 22.377], [2.997, 8.11, 18.765], [3.445, 5.347, 17.985], [3.048, 0.386, 15.623], [8.261, 4.164, 20.424], [8.287, 1.328, 15.29], [8.27, 6.886, 20.616], [8.27, 0.164, 22.002], [4.769, 9.412, 20.418], [5.637, 0.828, 14.701], [2.933, 2.968, 18.862], [4.694, 9.182, 18.27], [6.456, 8.256, 18.784], [1.271, 5.412, 22.004], [-0.51, 5.685, 18.659], [4.934, 5.827, 15.454], [8.26, 9.413, 20.418], [3.234, 0.124, 18.385], [6.518, 4.12, 22.386], [4.77, 4.164, 20.423], [4.772, 0.163, 22.004], [9.317, 1.652, 12.798], [4.884, 3.921, 18.368], [8.598, 8.641, 16.536], [3.02, 1.308, 22.43], [-0.479, 2.749, 20.904], [6.597, 1.658, 16.48], [1.217, 4.64, 18.378], [1.268, 4.16, 20.422], [2.985, 2.761, 14.458], [3.022, 7.998, 20.901], [1.271, 1.634, 20.612], [4.771, 6.885, 20.619], [1.268, 9.409, 20.417], [9.758, 1.996, 16.679], [8.279, 4.531, 18.324], [-0.482, 9.368, 22.37], [-0.478, 6.56, 22.43], [1.301, 6.186, 17.083], [8.463, 0.913, 17.739], [-0.479, 7.997, 20.9], [3.938, 8.445, 16.277], [6.521, 2.754, 20.907], [8.046, 9.488, 18.147], [6.522, 6.562, 22.432], [3.021, 2.749, 20.904], [6.615, 2.903, 18.828], [2.791, 1.666, 17.271], [-0.478, 1.309, 22.429], [8.269, 5.414, 22.007], [4.773, 1.636, 20.618], [8.111, 5.397, 14.071], [3.178, 6.45, 16.413], [4.772, 5.413, 22.008], [8.271, 1.637, 20.616], [-0.48, 4.118, 22.375], [6.294, 5.156, 17.708], [3.887, 0.861, 13.728], [8.422, 5.91, 16.777], [1.271, 6.883, 20.614], [-0.462, 3.18, 18.433], [6.52, 8.003, 20.904], [6.109, -0.056, 17.456], [4.332, 4.51, 14.031], [1.415, 8.758, 16.342], [5.034, 10.114, 9.075], [-0.465, 8.514, 18.656], [0.404, 1.646, 10.662], [9.476, 3.427, 13.538], [1.712, 3.42, 16.744], [7.48, 0.99, 13.536], [10.399, 9.425, 9.646], [8.024, 3.393, 16.631], [2.437, 5.122, 14.914], [6.023, 3.512, 14.79], [1.377, 9.492, 18.338], [6.05, 10.188, 11.604], [2.658, 9.144, 11.833]]}, "run_times": ["melt and quench of 2 cells with the learned potential PET-MAD, 64 runs (160 atoms): 2,253 to 5,041 s each on 4 vCPUs (AMD EPYC, Intel Xeon).", "r²SCAN relaxation, 128 runs (160 atoms): 98 to 742 s each on 16 vCPUs (AMD EPYC, Intel Xeon).", "HSE06 single point, 4 runs (160 atoms): 437 to 565 s each on 16 vCPUs (AMD EPYC)."]}